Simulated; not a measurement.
{"formula": "Na2S", "space_group": "Fm-3m", "property": "an error bar on a formation energy", "method": {"name": "BEEF-vdW's ensemble, starting from the crystal as relaxed in r²SCAN", "program": "VASP 6.6.1", "settings": {"compare": "elements"}, "run_in": "BEEF-vdW", "as_run": ["Energies in BEEF-vdW, by VASP. Each spread is one standard deviation over its ensemble of functionals, with the structures and densities held.", "The crystal was relaxed again in BEEF-vdW, and its volume grew by 3.0%."], "by_quantity": ["formation energy: BEEF-vdW, with its ensemble's spread"], "in_general": "The crystal, its elements and competing phases are relaxed in BEEF-vdW, a trained functional with an ensemble of variants (Wellendorff et al., 2012). Of our 124 nonmagnetic compounds, 65% had a measured enthalpy within one spread. BEEF-vdW's formation enthalpies were 0.18 eV per atom too shallow for insulators, 0.12 for carbides, nitrides and borides, and about right for intermetallics. The spread misses errors that all variants share, as in NiO. VASP gives the energies, their parts, forces and stresses, and ASE makes the ensemble's members from the parts. Our own scripts step the structures to their minima, take differences between phases, and work out the members' spread and shares."}, "notes": ["Energies in BEEF-vdW, by VASP. Each spread is one standard deviation over its ensemble of functionals, with the structures and densities held.", "It wasn't set against any competing phase."], "values": {"formation_energy_in_BEEF-vdW_in_eV_per_atom": -1.14, "spread_of_the_formation_energy_over_BEEF-vdW's_ensemble_in_eV_per_atom": 0.172}, "structure": {"cell": {"a": 6.511}, "sites": [["Na", "8c", 0.25, 0.25, 0.25], ["S", "4a", 0, 0, 0]], "relaxed_in": "r²SCAN", "starting_structure": "a measured one from the Crystallography Open Database"}, "notes_on_the_results": {"notes": ["The crystal was relaxed again in BEEF-vdW, and its volume grew by 3.0%.", "Formation energy: −1.140 eV per atom, with a spread of 0.172, from bcc Na (space group Im-3m) and orthorhombic S₈ (space group Fddd)."], "on_the_method": {"uncertainty_of_the_calculation": {"formation energy": "0.17 eV per atom"}}}, "run_times": {"this_calculation": ["VASP, BEEF-vdW single point, 2 runs (3 atoms): 9 s (4×4×4 k-mesh, light settings) and 12 s (7×7×7 k-mesh) on 16 vCPUs (AMD EPYC).", "The learned potential PET-OMat, finite-difference Hessian to precondition DFT's relaxation (3 atoms): 10 s on 4 vCPUs (AMD EPYC).", "VASP, BEEF-vdW relaxation (3 atoms, 4×4×4 k-mesh, 3 steps): 28 s on 16 vCPUs (Intel Xeon).", "VASP, BEEF-vdW single point with its error ensemble, 2 runs: 9 s (1 atom, 15×15×15 k-mesh) and 21 s (3 atoms, 7×7×7 k-mesh) on 16 vCPUs.", "VASP, BEEF-vdW single point with its error ensemble (32 atoms, 32 k-points): 2.8 min on 32 vCPUs (AMD EPYC).", "Together these used 1.8 vCPU-hours."]}}